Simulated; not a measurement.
{"formula": "SrNi2Al5", "space_group": "Immm", "property": "orbital make-up of the electronic states", "method": {"name": "r²SCAN, with Löwdin's projections of the states", "program": "our DFT code", "known_error": "In our tests on 61 crystals, our DFT code and VASP agreed within 0.05 eV on a centre and 1 point on a share nine times in ten, but another choice of orbitals often changes a share by 10 to 60% of itself, and typically moves a centre by 0.1 eV, or by 0.3 for an early metal's d and 0.7 for a metal's p."}, "notes": ["Our DFT code projects the states on free atoms' orbitals, made orthogonal by Löwdin's method, and our own script averages over energy, so counts and shares are approximate.", "A shell's centre is the mean energy of the middle 80% of its filled states, over all its element's atoms, and its marks are the means around their 10% and 90% points. Its count includes its share of the bonds, so a formally empty shell has one too.", "Energies are from the Fermi level, and states are counted down to −12 eV, or −17 for Al 3p. A shell may have gaps between its marks, so its centre is a mean and needn't be a level. Weight in a distant band can pull a mark far out, and the centre too.", "Densities of states are of both spins, and are converged to about 5%, except beside narrow peaks and in dips. Those at the Fermi level are averaged over about 0.1 eV, so beside a steep edge they take in its tail.", "The rest of the states lies in shells that aren't named, such as most elements' outer s, or in no orbital, as between the atoms. Most metals' empty p shells aren't projected on, so their neighbours' counts and shares take in part of that weight.", "The empty d shell of Sr is projected on for the shares, and not for the counts.", "The d shell of Sr is wide enough to take in part of the neighbours' states, so its weight at the Fermi level can be too high."], "values": {"filled_shells": {"Ni 3d": {"electrons_per_atom": 8.9, "centre_eV": -2.28, "lower_mark_eV": -3.4, "upper_mark_eV": -1.2}, "Al 3p": {"electrons_per_atom": 2.3, "centre_eV": -3.2, "lower_mark_eV": -7.2, "upper_mark_eV": -0.6}}, "states_at_the_fermi_level_per_eV_per_atom": 0.31, "mean_states_per_eV_per_atom_in_ranges_from_the_fermi_level": {"−1.5 to 0 eV": 0.59, "−0.3 to 0 eV": 0.39, "0 to 0.3 eV": 0.27, "0 to 1.5 eV": 0.26}, "shares_at_the_fermi_level_percent": {"Al 3p": 50, "Ni 3d": 24, "Sr 4d": 11, "the rest": 15}, "states_at_the_fermi_level_per_eV_per_atom_of_its_element": {"Sr 4d": 0.28, "Ni 3d": 0.3, "Al 3p": 0.25}}, "structure": {"cell": {"a": 4.002, "b": 7.067, "c": 9.82}, "sites": [["Sr", "2a", 0, 0, 0], ["Ni", "4j", 0.5, 0, 0.2686], ["Al", "2d", 0.5, 0, 0.5], ["Al", "8l", 0, 0.1884, 0.3356]], "relaxed_in": "r²SCAN", "starting_structure": "a calculated one, made by putting other elements into a structure from the Materials Project or the Crystallography Open Database and relaxing it with the learned potential PET-OMat"}, "ground_state": {"method": "r²SCAN", "program": "our DFT code", "energy_above_hull_meV_per_atom": 2, "magnetic_order": "none"}, "notes_on_the_results": {"notes": ["Within 1.5 eV of the Fermi level the density of states, per eV and atom and averaged over about 0.1 eV, is highest (0.79) at −1.20 eV. Within 1.5 eV of the Fermi level it is lowest (0.21) at +1.05 eV."]}, "run_times": {"this_property": ["Our DFT code, r²SCAN single point with density of states, 2 runs (8 atoms, 10×10×10 k-mesh, 19×19×19 k-mesh for the density of states): 33 to 46 s each on 16 vCPUs (AMD EPYC).", "Of these, the runs added for the analysis of the shells (methods run: r²SCAN) used 8.8 vCPU-minutes.", "Of these, the runs added for the analysis of the Fermi level (methods run: r²SCAN) used 12 vCPU-minutes.", "A calculation may also rest on runs that weren't added for it."]}}